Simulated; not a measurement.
{"formula": "Ti4Ta4W3", "space_group": "C2/m", "property": "magnetic moments under pressure", "method": {"name": "r²SCAN, from cells of slightly less and more volume with the shape and atoms relaxed, at 0 K", "program": "dft", "known_error": "In our tests of r²SCAN on three strongly magnetic metals, the net moment's fall with pressure was within 12% of the measured one in two of them, but three times too small in YFe₂, and in 29 crystals whose d ln m/d ln V was 1 or more, another meta-GGA found no magnetic order in half, and typically differed by a factor of two in the rest."}, "notes": ["The values leave out spin–orbit coupling."], "caution": "The crystal's structure or ground state is in some doubt; see the notes after the results.", "values": {"log_moment_slope_with_log_volume": 17.9, "hydrostatic_bulk_modulus_GPa": 187}, "structure": {"cell": {"a": 29.14, "b": 4.541, "c": 2.834, "beta": 95.25}, "sites": [["Ti", "4i", 0.091, 0, 0.7831], ["Ti", "4i", 0.2748, 0, 0.0584], ["Ta", "4i", 0.1811, 0, 0.4591], ["Ta", "4i", 0.454, 0, 0.65], ["W", "2a", 0, 0, 0], ["W", "4i", 0.3646, 0, 0.8647]], "relaxed_in": "r²SCAN", "starting_structure": "a calculated one from the Alexandria database"}, "ground_state": {"method": "r²SCAN", "program": "dft", "energy_above_hull_meV_per_atom": 52, "magnetic_order": "antiferromagnetic", "kind_of_order_is_decided_in_this_method": false}, "notes_on_the_results": {"notes": ["With 2% less and more volume (steps of 0.02 in ln V), and the shape and atoms relaxed, in the same magnetic order, the pressure changes by +3.87 and −3.60 GPa, which is a bulk modulus of 187 GPa. Each 1% of volume changes a by 0.34%, b by 0.33% and c by 0.33%, and the angles too.", "The integral of the spin density's size, which is 0.09 μB per atom, changes by −39.39% when squeezed and by +32.32% when stretched, so d ln m/d ln V is 17.93.", "The remaining notes are on the crystal's structure and ground state.", "The magnetic order is undecided, since the lowest states are too close to rank with confidence. DFT often gives a metal weak moments that the real one lacks, so this one's may not be real."]}, "run_times": {"this_property": ["r²SCAN relaxation in a fixed cell, 7 runs (11 atoms, 504 k-points, spin-polarised): from 1.8 min (1 step) to 6.7 min (5 steps) on 16 vCPUs (Intel Xeon), summing to 30 min."]}}